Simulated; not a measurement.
{"material": "amorphous SiO₂/largely crystalline HfO₂ with an oxide layer of Hg", "family": "dipole layers between amorphous silica and largely crystalline hafnia", "design": {"dopant": "Hg", "codopant": null, "share": 50}, "added_cations_1e14_per_cm2": {"Hg": 7.26}, "method": "Learned potentials made this structure. NEP89 quenched the two films, and PET-MAD relaxed them, and then, with every mass set to 25 u, melted the middle of the stack at 5000 K, held it at 3200 K for 4.5 ps, cooled it to 1400 K in 9 ps and then to 100 K, and relaxed it. r²SCAN at 500 eV (PAW, Γ point, dipole correction) then relaxed it for up to 12 steps, towards 0.12 eV/Å. Atoms tagged 0 stayed where the potentials put them, and those tagged 2 moved as one body. The undoped stacks' and crystalline oxides' values were calculated beforehand in the DFT code, with the same PAW files. A threshold shift is the vacuum step of a blank, which is the same stack with a layer of HfO₂, less this stack's.", "check_against_measurements": "This method missed its check: for six elements, differences between mean shifts were 0.32 V off, where 0.25 was allowed and predicting no change gives 0.44. That supports a large change's direction, and not its size. The other quantities are unchecked. No measured shift was compared for Hg.", "limits": "There is no silicon channel, gate metal or fixed charge, and the layer was put at the interface by hand. The potentials have no explicit long-range electrostatics. PET-MAD's energies favour large dipoles more than r²SCAN's do, so it probably exaggerates differences between layers. The slab's free faces can set its gap. The melt's height is fixed by an assumed volume for each oxide, which the added thickness mostly repeats.", "note": "This is one small glass. Its step scatters from glass to glass by 0.6 to 1.2 V, depending on the layer, so only the mean of many is a prediction. A state's shares are as the DFT code divides it among the atoms, and another division would give other shares.", "zero_of_the_shifts": "The blank only adds HfO₂ to HfO₂, which should shift nothing, yet its vacuum step lies 0.26 ± 0.05 V from that of the stack with no layer, for an unknown cause. So the zero of these shifts is unsure by about that much, and those from the blank were mostly more negative than the measured ones.", "r2SCAN": {"vacuum_step_hafnia_less_silica_eV": -0.919, "slab_gap_eV": 2.123, "highest_filled_state_shares": {"Si": 0.0, "O": 0.95, "Hf": 0.04, "Hg": 0.01}, "lowest_empty_state_shares": {"Si": 0.01, "O": 0.47, "Hf": 0.04, "Hg": 0.48}, "threshold_shift_V": -0.697, "largest_force_left_eV_per_angstrom": 0.061, "dopants": {"Hg": {"effective_coordination_number": 2.24, "oxygen_bond_angstrom": 2.047, "share_of_its_oxygens_on_Si": 0.25, "share_of_its_oxygens_on_Hf": 0.69}}, "Si_O_Si_bridges": 47, "oxygens_on_one_Si": 3, "O_O_bonds": 0}, "structure_from_the_learned_potentials": {"cell_angstrom": [10.5, 10.5, 29.0], "elements": "Si O Si O O O O O O Si O O O O Si Si O Si O Si O O O O Si O Si Si O O Si O O Si Si Si O O O Si O Si O O O Si Si Si Si O O O O O O O O O O O Si Si O O Si O O Si O O O O Hf O O O O O O O O O O O Hf Hf Hf O Hf O O O O O Hf Hf O O Hf O Hf O O O Hf O O O O Hf Hf O O Hf O O O O Hf Hf O O Hf Hf O O Hf O O Hf O O O Hf Hf O O O Hf O Hf O Hf O O O O Hg Hg O O Hg Hg O Hg Hg O Hg O Hg", "tags": "1110101011001010111000011000011000001001101011011110011011100010000111001111212221121112122211122121222212112221222121112112111221111221122122221111111111111111", "positions_angstrom": [[6.747, 9.074, 10.859], [10.417, 0.991, 10.25], [1.466, 8.575, 10.755], [9.895, 1.526, 6.164], [5.67, 3.872, 12.482], [2.95, 8.216, 5.442], [4.745, 1.388, 12.574], [3.954, 6.67, 8.867], [7.095, 1.969, 11.881], [0.185, 0.594, 11.81], [7.539, 0.433, 5.396], [5.524, 9.154, 5.367], [1.416, 7.184, 11.627], [8.316, 4.594, 7.808], [6.326, 0.869, 12.761], [4.426, 3.384, 8.69], [3.127, 3.407, 12.437], [7.219, 4.605, 8.989], [1.958, 2.565, 10.298], [0.412, 2.685, 6.707], [1.203, 8.597, 7.353], [1.874, 0.763, 8.331], [1.94, 2.366, 6.291], [7.225, 6.125, 9.578], [8.023, 6.365, 10.977], [10.326, 4.081, 6.142], [7.068, 9.426, 5.837], [8.041, 10.284, 8.437], [0.317, 2.795, 8.336], [5.467, 8.535, 10.032], [1.667, 3.119, 11.785], [9.375, 7.399, 7.388], [2.1, 6.208, 6.936], [9.219, 7.242, 5.77], [4.06, 9.236, 6.097], [2.875, 1.327, 7.142], [5.958, 3.909, 18.08], [3.12, 4.274, 8.362], [8.546, 5.795, 5.445], [7.428, 3.648, 11.949], [6.311, 9.868, 12.178], [1.636, 7.568, 6.164], [7.5, 5.394, 12.149], [5.764, 4.244, 8.337], [7.618, 3.7, 10.278], [4.535, 2.82, 11.854], [8.265, 1.59, 6.273], [4.163, 8.262, 9.128], [0.696, 5.905, 10.899], [4.602, 2.923, 10.253], [7.721, 7.897, 11.375], [0.289, 7.352, 5.237], [3.415, 0.221, 6.098], [9.612, 6.11, 10.779], [2.866, 8.776, 9.967], [9.588, 9.929, 8.101], [8.561, 3.369, 13.127], [7.601, 10.096, 9.945], [0.882, 1.913, 12.539], [7.849, 1.303, 7.851], [10.303, 8.498, 8.151], [2.657, 5.803, 8.411], [1.41, 5.805, 9.451], [7.112, 9.356, 7.469], [8.732, 4.411, 6.264], [4.313, 8.902, 7.648], [8.168, 8.371, 5.236], [0.993, 1.725, 9.302], [1.248, 9.843, 11.74], [0.223, 8.36, 9.712], [4.19, 2.051, 7.787], [7.878, 3.098, 5.771], [1.924, 7.349, 19.605], [0.953, 0.867, 15.748], [8.057, 2.968, 19.614], [0.094, 5.788, 15.579], [0.799, 4.258, 23.763], [4.222, 0.762, 20.12], [4.3, 4.259, 23.763], [0.8, 9.508, 23.764], [9.552, 1.849, 21.754], [4.883, 9.282, 16.546], [4.238, 3.263, 19.824], [7.8, 9.507, 23.763], [1.1, 9.905, 17.071], [3.589, 7.582, 16.645], [6.207, 7.028, 19.55], [4.301, 9.507, 23.763], [4.119, 4.779, 18.449], [6.051, 9.825, 21.944], [6.049, 1.852, 21.754], [9.551, 9.824, 21.943], [2.491, 3.5, 18.1], [7.733, 5.732, 20.153], [9.448, 4.672, 19.594], [2.549, 8.357, 23.334], [4.297, 7.067, 23.701], [3.175, 8.555, 18.553], [9.551, 3.108, 23.336], [8.113, 0.146, 20.153], [4.301, 5.692, 22.233], [7.802, 4.258, 23.764], [7.803, 7.066, 23.704], [4.302, 1.818, 23.711], [9.456, 8.977, 19.662], [2.55, 4.576, 21.945], [4.368, 6.673, 15.055], [2.609, 0.601, 18.038], [9.551, 4.572, 21.941], [6.051, 3.107, 23.337], [9.551, 8.356, 23.335], [0.42, 7.9, 18.122], [0.8, 7.066, 23.708], [4.302, 0.445, 22.238], [2.545, 7.103, 21.75], [4.369, 5.993, 20.072], [0.801, 1.817, 23.709], [9.239, 5.266, 17.764], [6.055, 2.366, 19.55], [9.495, 7.137, 16.93], [2.552, 1.855, 21.756], [5.336, 6.515, 17.772], [9.561, 1.53, 19.606], [2.55, 3.109, 23.338], [0.894, 0.884, 20.221], [0.759, 8.679, 20.409], [2.506, 1.967, 19.559], [6.052, 4.575, 21.946], [6.051, 7.1, 21.752], [4.594, 10.1, 18.479], [9.806, 8.95, 16.024], [0.683, 5.73, 20.087], [5.876, 1.133, 18.063], [7.802, 0.442, 22.236], [0.8, 5.694, 22.234], [5.819, 8.896, 19.404], [4.149, 3.362, 15.854], [7.8, 1.816, 23.706], [0.802, 0.444, 22.237], [7.832, 6.717, 15.625], [7.803, 5.691, 22.234], [9.554, 7.1, 21.752], [6.05, 8.357, 23.334], [2.552, 9.828, 21.947], [2.123, 8.636, 15.974], [8.248, 7.788, 18.52], [0.176, 3.13, 19.164], [9.522, 9.826, 14.284], [1.132, 4.507, 16.882], [9.941, 10.433, 18.338], [0.901, 4.546, 11.791], [2.531, 2.101, 15.697], [6.978, 5.063, 16.695], [6.741, 0.73, 14.34], [5.595, 1.996, 15.427], [6.522, 8.281, 15.895], [9.319, 0.158, 12.513], [9.53, 4.662, 14.247], [2.658, 6.15, 17.813], [5.006, 5.319, 13.803]]}, "structure_after_r2SCAN": {"cell_angstrom": [10.5, 10.5, 29.0], "elements": "Si O Si O O O O O O Si O O O O Si Si O Si O Si O O O O Si O Si Si O O Si O O Si Si Si O O O Si O Si O O O Si Si Si Si O O O O O O O O O O O Si Si O O Si O O Si O O O O Hf O O O O O O O O O O O Hf Hf Hf O Hf O O O O O Hf Hf O O Hf O Hf O O O Hf O O O O Hf Hf O O Hf O O O O Hf Hf O O Hf Hf O O Hf O O Hf O O O Hf Hf O O O Hf O Hf O Hf O O O O Hg Hg O O Hg Hg O Hg Hg O Hg O Hg", "tags": "1110101011001010111000011000011000001001101011011110011011100010000111001111212221121112122211122121222212112221222121112112111221111221122122221111111111111111", "positions_angstrom": [[6.74, 9.06, 10.862], [10.406, 0.992, 10.242], [1.452, 8.572, 10.759], [9.895, 1.526, 6.164], [5.631, 3.831, 12.483], [2.95, 8.216, 5.442], [4.646, 1.328, 12.503], [3.954, 6.67, 8.867], [6.986, 1.936, 11.846], [0.16, 0.592, 11.805], [7.539, 0.433, 5.396], [5.524, 9.154, 5.367], [1.398, 7.183, 11.63], [8.316, 4.594, 7.808], [6.229, 0.843, 12.748], [4.426, 3.384, 8.69], [3.107, 3.407, 12.418], [7.217, 4.591, 8.983], [1.948, 2.559, 10.298], [0.412, 2.685, 6.707], [1.203, 8.597, 7.353], [1.874, 0.763, 8.331], [1.94, 2.366, 6.291], [7.22, 6.104, 9.581], [8.007, 6.343, 10.984], [10.326, 4.081, 6.142], [7.068, 9.426, 5.837], [8.041, 10.284, 8.437], [0.317, 2.795, 8.336], [5.453, 8.534, 10.036], [1.644, 3.114, 11.78], [9.375, 7.399, 7.388], [2.1, 6.208, 6.936], [9.219, 7.242, 5.77], [4.06, 9.236, 6.097], [2.875, 1.327, 7.142], [5.648, 3.805, 17.94], [3.12, 4.274, 8.362], [8.546, 5.795, 5.445], [7.376, 3.605, 11.918], [6.291, 9.835, 12.189], [1.636, 7.568, 6.164], [7.468, 5.349, 12.13], [5.764, 4.244, 8.337], [7.595, 3.661, 10.256], [4.498, 2.788, 11.833], [8.265, 1.59, 6.273], [4.154, 8.263, 9.127], [0.684, 5.906, 10.897], [4.591, 2.922, 10.242], [7.697, 7.872, 11.383], [0.289, 7.352, 5.237], [3.415, 0.221, 6.098], [9.597, 6.1, 10.787], [2.852, 8.769, 9.966], [9.588, 9.929, 8.101], [8.531, 3.3, 13.052], [7.597, 10.074, 9.943], [0.859, 1.911, 12.538], [7.849, 1.303, 7.851], [10.303, 8.498, 8.151], [2.657, 5.803, 8.411], [1.412, 5.81, 9.453], [7.112, 9.356, 7.469], [8.732, 4.411, 6.264], [4.313, 8.902, 7.648], [8.168, 8.371, 5.236], [0.987, 1.721, 9.301], [1.224, 9.844, 11.733], [0.213, 8.352, 9.711], [4.19, 2.051, 7.787], [7.878, 3.098, 5.771], [1.642, 7.257, 19.501], [0.632, 0.688, 15.732], [7.751, 2.871, 19.491], [-0.129, 5.794, 15.532], [0.505, 4.192, 23.641], [3.934, 0.706, 19.991], [4.007, 4.192, 23.641], [0.506, 9.441, 23.641], [9.258, 1.783, 21.632], [4.571, 9.184, 16.417], [3.968, 3.21, 19.729], [7.507, 9.44, 23.64], [0.882, 9.717, 17.083], [3.256, 7.506, 16.476], [5.913, 6.976, 19.426], [4.008, 9.44, 23.641], [3.835, 4.716, 18.35], [5.757, 9.758, 21.821], [5.755, 1.785, 21.632], [9.258, 9.757, 21.82], [2.201, 3.464, 18.037], [7.431, 5.643, 20.034], [9.134, 4.581, 19.48], [2.256, 8.29, 23.212], [4.003, 7.0, 23.579], [2.683, 8.603, 18.306], [9.258, 3.041, 23.214], [7.824, 0.05, 20.033], [4.007, 5.626, 22.111], [7.509, 4.191, 23.642], [7.509, 6.999, 23.582], [4.008, 1.751, 23.588], [9.162, 8.873, 19.601], [2.256, 4.51, 21.823], [4.043, 6.58, 14.913], [2.336, 0.597, 17.908], [9.258, 4.505, 21.819], [5.757, 3.04, 23.214], [9.258, 8.29, 23.212], [0.095, 7.775, 18.052], [0.507, 6.999, 23.585], [4.008, 0.378, 22.116], [2.251, 7.036, 21.627], [4.048, 5.957, 19.952], [0.508, 1.75, 23.587], [8.931, 5.191, 17.657], [5.752, 2.274, 19.429], [9.164, 7.081, 16.84], [2.259, 1.788, 21.633], [5.048, 6.435, 17.656], [9.27, 1.435, 19.468], [2.257, 3.042, 23.216], [0.604, 0.818, 20.097], [0.491, 8.603, 20.309], [2.206, 1.922, 19.453], [5.758, 4.508, 21.823], [5.758, 7.034, 21.629], [4.254, 10.061, 18.327], [9.483, 8.871, 15.978], [0.38, 5.664, 19.963], [5.572, 1.046, 17.925], [7.508, 0.376, 22.114], [0.506, 5.627, 22.111], [5.368, 8.803, 19.306], [3.77, 3.246, 15.717], [7.507, 1.749, 23.583], [0.508, 0.378, 22.114], [7.524, 6.62, 15.516], [7.509, 5.625, 22.112], [9.26, 7.033, 21.629], [5.757, 8.291, 23.211], [2.258, 9.762, 21.824], [1.764, 8.501, 15.793], [7.899, 7.726, 18.444], [-0.137, 3.045, 19.017], [9.376, 9.823, 14.262], [0.833, 4.453, 16.833], [9.674, 10.302, 18.26], [0.884, 4.542, 11.776], [2.176, 1.956, 15.609], [6.698, 4.969, 16.603], [6.573, 0.762, 14.339], [5.283, 1.954, 15.354], [6.215, 8.175, 15.811], [9.285, 0.179, 12.489], [9.401, 4.638, 14.192], [2.387, 6.098, 17.703], [4.847, 5.264, 13.739]]}, "run_times": ["melt and quench of 2 cells with the learned potential PET-MAD, 64 runs (160 atoms): 2,447 to 7,797 s each on 4 vCPUs (AMD EPYC, Intel Xeon).", "r²SCAN relaxation, 121 runs (160 atoms): 114 to 1,939 s each on 16 vCPUs (AMD EPYC, Intel Xeon).", "HSE06 single point, 3 runs (160 atoms): 553 to 1,151 s each on 16 vCPUs (AMD EPYC, Intel Xeon)."]}